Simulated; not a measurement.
{"material": "R-3m Sb(0001) on Pm-3m Pd₃Sn(111)", "family": "joints between two conductors", "design": {"substrate": "Pd3Sn", "film": "Sb", "fit": 1}, "method": "One abrupt interface between two stoichiometric slabs in vacuum, at 0 K, with the film strained to the substrate. Indices are on the axes of each space group's standard setting. Each crystal was relaxed beforehand in r²SCAN+rVV10 in VASP. The learned potential PET-MAD ranked its faces and endings, and with D3 chose the arrangement, and but for magnetic metals and some other magnets set the film's thinning and inner displacements and each slab's far face, which DFT holds as they are. r²SCAN+rVV10 in our DFT code (PAW, 480 eV, dipole correction) relaxed up to 6 Å on each side of the interface, and the same atoms of each slab alone, for up to three pairs of endings. The values are those of the pair with the highest work of separation less the cost of its two cuts, which is the potential's less what the bare slabs gain in DFT.", "check_against_measurements": {"summary": "The works were compared with published values for 30 pairs. The 6 pairs of solid elements, whose values rest on estimated surface energies, were 0.27 J/m² off (root mean square), but the 24 of a metal on a carbide, nitride or boride, mostly measured as liquid drops and then raised by 28% (the median by which the solid metals' calculated surface energies exceed their liquids' measured surface tensions), were 1.3 J/m² too high on average, and their differences hardly beat predicting none (1.15 against 1.26 J/m²). The work functions of 41 faces, nearly all of elements, were 0.31 eV off, and 0.11 eV too low on average. Works between other compounds, and the distance, are unchecked. About a fifth of the library was added after this comparison: most of its magnets, ordered alloys and semimetals, every crystal of over 24 atoms, and those with Pr, Nd or a noble gas.", "properties": {"work of separation": {"bar": "missed, with an error in a change of 1.18 J/m², against a bar of 0.45 and 1.44 for predicting no change", "least_change_taken_as_resolved": "1.45 J/m²"}, "contact potential": {"bar": "missed, with an error in a change of 0.41 eV, against a bar of 0.30 and 0.82 for predicting no change", "least_change_taken_as_resolved": "0.45 eV"}}}, "warnings": ["Nothing tests how far the two crystals would react in time, or whether this interface could be grown. Other faces, endings or oxygen contents can give very different values."], "caution": "Some of these results are doubtful; see the notes after them.", "substrate": {"formula": "Pd3Sn", "space_group": "Pm-3m", "lattice_lengths_A": [3.993, 3.993, 3.993], "face": "(111)", "cells_in_the_ending": 1, "outer_planes_before_relaxing": "Pd₃Sn, Pd₃Sn at 2.3 Å", "on_the_relaxed_bare_face": "each element's outermost atom lies at a depth of 0.0 Å for Sn and 0.0 Å for Pd", "bare_work_function_eV": 4.74}, "film": {"formula": "Sb", "space_group": "R-3m", "lattice_lengths_A": [4.33, 4.33, 11.337], "face": "(0001)", "cells_in_the_ending": 1, "outer_planes_before_relaxing": "Sb, Sb at 1.5 Å", "note": "The lattice lengths are the unstrained crystal's, and the bare levels the strained film's.", "bare_work_function_eV": 4.14}, "fit": "7 cells of Sb(0001) on 4 of Pd₃Sn(111), with [5-4-10] along [10-1], in 110.5 Å² and 136 atoms; the film is strained by −1.4% and −1.4% in the plane and +1.8% along its normal", "values": {"work_of_separation_J_per_m2": 1.3, "shortest_distance_across_A": 2.56, "contact_potential_eV": -0.6}, "standard_errors": {}, "definitions": {"work_of_separation_J_per_m2": "The energy to part the interface into two relaxed slabs, with the film still strained.", "shortest_distance_across_A": "The shortest distance between an atom of the substrate and one of the film.", "contact_potential_eV": "The film's work function less the substrate's, on the bare faces that join."}, "search": ["the learned potential PET-MAD, with D3's dispersion, relaxed 32 placings, and has a work of separation of 1.40 J/m² for this one", "Pd₃Sn ends, before relaxing and in one cell of its face, in Pd₃Sn, Pd₃Sn at 2.3 Å", "Sb ends, before relaxing and in one cell of its face, in Sb, Sb at 1.5 Å"], "other_endings": [], "bonding": "shortest distance across 2.56 Å (Sb–Pd, the film's atom first); contacts within 1.17 times their covalent radii and 0.7 Å of both atoms' shortest: Sb–Pd 13.6 per nm² at 2.56–3.02 Å, Sb–Sn 1.8 per nm² at 3.00 Å", "structure": {"cell_A": [[11.294, 0.0, 0.0], [-5.647, 9.781, 0.0], [0.0, 0.0, 38.4]], "symbols": "Pd Pd Pd Sn Pd Pd Pd Sn Pd Pd Pd Sn Pd Pd Pd Sn Pd Pd Pd Sn Pd Pd Pd Sn Pd Pd Pd Sn Pd Pd Pd Sn Pd Pd Pd Sn Pd Pd Pd Sn Pd Pd Pd Sn Pd Pd Pd Sn Pd Pd Pd Sn Pd Pd Pd Sn Pd Pd Pd Sn Pd Pd Pd Sn Pd Pd Pd Sn Pd Pd Pd Sn Pd Pd Pd Sn Pd Pd Pd Sn Sb Sb Sb Sb Sb Sb Sb Sb Sb Sb Sb Sb Sb Sb Sb Sb Sb Sb Sb Sb Sb Sb Sb Sb Sb Sb Sb Sb Sb Sb Sb Sb Sb Sb Sb Sb Sb Sb Sb Sb Sb Sb Sb Sb Sb Sb Sb Sb Sb Sb Sb Sb Sb Sb Sb Sb", "substrate_atoms": 80, "positions_from_the_learned_potential_A": [[4.24, 0.81, 6.97], [2.82, 3.26, 6.96], [1.41, 0.81, 6.96], [-0.0, 3.26, 6.87], [1.4, 2.45, 9.21], [-2.82, 9.78, 9.22], [4.24, 2.45, 9.21], [0.0, 9.78, 9.19], [-1.41, 4.08, 11.5], [-0.0, 1.63, 11.5], [1.41, 4.08, 11.5], [2.82, 1.63, 11.5], [4.19, 0.84, 13.75], [2.79, 3.26, 13.8], [1.38, 0.84, 13.81], [0.01, 3.24, 13.81], [1.43, 2.46, 16.3], [2.8, 0.04, 16.08], [4.26, 2.44, 16.09], [5.63, 9.73, 15.97], [1.42, 5.7, 6.97], [0.0, 8.16, 6.96], [-1.41, 5.71, 6.96], [-2.83, 8.15, 6.87], [-1.42, 7.34, 9.21], [-0.0, 4.89, 9.22], [1.41, 7.34, 9.21], [2.83, 4.89, 9.19], [-4.24, 8.97, 11.5], [-2.82, 6.52, 11.5], [-1.41, 8.97, 11.5], [0.0, 6.52, 11.5], [1.42, 5.73, 13.76], [-0.02, 8.14, 13.79], [-1.39, 5.72, 13.75], [-2.82, 8.14, 13.84], [-1.41, 7.31, 16.26], [0.03, 4.86, 16.05], [1.4, 7.32, 16.16], [-2.72, 4.9, 15.94], [9.89, 0.81, 6.97], [8.47, 3.26, 6.96], [7.06, 0.81, 6.96], [5.64, 3.26, 6.87], [7.05, 2.45, 9.21], [2.82, 9.78, 9.22], [-1.41, 2.45, 9.21], [-5.64, 9.78, 9.19], [4.24, 4.08, 11.5], [5.65, 1.63, 11.5], [7.06, 4.08, 11.5], [8.47, 1.63, 11.5], [9.83, 0.78, 13.78], [8.46, 3.24, 13.8], [7.03, 0.84, 13.83], [5.68, 3.27, 13.86], [7.11, 2.45, 16.32], [2.78, 9.77, 16.16], [9.9, 2.4, 16.07], [-0.1, 9.75, 15.94], [7.07, 5.7, 6.97], [5.65, 8.16, 6.96], [4.24, 5.71, 6.96], [2.82, 8.15, 6.87], [4.22, 7.34, 9.21], [5.65, 4.89, 9.22], [-4.23, 7.34, 9.21], [-2.82, 4.89, 9.19], [1.41, 8.97, 11.5], [2.82, 6.52, 11.5], [4.24, 8.97, 11.5], [5.65, 6.52, 11.5], [7.07, 5.71, 13.81], [5.66, 8.13, 13.76], [4.27, 5.69, 13.78], [2.8, 8.16, 13.82], [4.25, 7.33, 16.06], [5.67, 4.9, 16.2], [-4.21, 7.34, 16.15], [2.84, 4.92, 15.97], [2.63, 5.48, 31.53], [0.21, 5.94, 30.0], [1.02, 3.61, 27.64], [-1.41, 4.08, 26.12], [0.21, 5.94, 23.82], [0.98, 3.58, 22.23], [2.59, 5.41, 20.04], [0.22, 6.08, 18.39], [-0.6, 8.27, 31.53], [-3.02, 8.74, 30.0], [-2.21, 6.41, 27.64], [6.66, 6.87, 26.12], [-3.02, 8.73, 23.82], [-2.19, 6.43, 22.27], [-0.5, 8.36, 20.02], [-2.92, 8.53, 18.34], [-1.4, 4.08, 31.53], [7.47, 4.54, 30.0], [8.28, 2.22, 27.64], [5.86, 2.68, 26.12], [7.47, 4.54, 23.82], [8.28, 2.23, 22.27], [-1.47, 4.22, 20.02], [7.16, 4.4, 18.49], [1.82, 1.28, 31.53], [-0.6, 1.75, 30.0], [5.86, 9.2, 27.64], [3.43, 9.66, 26.12], [-0.6, 1.75, 23.82], [5.86, 9.18, 22.29], [1.85, 1.13, 20.03], [-0.5, 1.96, 18.49], [6.66, 6.87, 31.53], [4.24, 7.34, 30.0], [5.05, 5.01, 27.64], [2.63, 5.47, 26.12], [4.24, 7.34, 23.82], [5.05, 5.0, 22.27], [6.67, 6.84, 20.07], [4.21, 7.35, 18.61], [5.86, 2.68, 31.53], [3.44, 3.15, 30.0], [4.25, 0.82, 27.64], [1.82, 1.28, 26.12], [3.43, 3.14, 23.82], [4.21, 0.8, 22.29], [5.8, 2.62, 20.25], [3.44, 2.98, 18.53], [3.44, 9.67, 31.53], [6.66, 0.35, 30.0], [1.83, 7.81, 27.64], [-0.6, 8.27, 26.12], [6.66, 0.35, 23.82], [1.83, 7.8, 22.26], [3.58, 9.76, 20.11], [6.91, 0.53, 18.5]], "relaxed_positions_A": [[4.24, 0.81, 6.97], [2.82, 3.26, 6.96], [1.41, 0.81, 6.96], [-0.0, 3.26, 6.87], [1.4, 2.45, 9.21], [-2.82, 9.78, 9.22], [4.24, 2.45, 9.21], [0.0, 9.78, 9.19], [-1.41, 4.08, 11.5], [0.0, 1.63, 11.5], [1.41, 4.08, 11.5], [2.82, 1.63, 11.5], [4.18, 0.84, 13.76], [2.78, 3.26, 13.8], [1.38, 0.85, 13.82], [-0.0, 3.26, 13.8], [1.43, 2.47, 16.33], [2.8, 0.04, 16.11], [4.23, 2.46, 16.1], [5.61, 9.73, 15.95], [1.42, 5.7, 6.97], [0.0, 8.16, 6.96], [-1.41, 5.71, 6.96], [-2.83, 8.15, 6.87], [-1.42, 7.34, 9.21], [-0.0, 4.89, 9.22], [1.41, 7.34, 9.21], [2.83, 4.89, 9.19], [-4.24, 8.97, 11.5], [-2.82, 6.52, 11.5], [-1.41, 8.97, 11.5], [0.0, 6.52, 11.5], [1.41, 5.73, 13.76], [-0.02, 8.15, 13.81], [-1.39, 5.74, 13.75], [-2.83, 8.15, 13.8], [-1.4, 7.32, 16.27], [0.01, 4.87, 16.07], [1.39, 7.29, 16.17], [-2.73, 4.91, 15.93], [9.89, 0.81, 6.97], [8.47, 3.26, 6.96], [7.06, 0.81, 6.96], [5.64, 3.26, 6.87], [7.05, 2.45, 9.21], [2.82, 9.78, 9.22], [-1.41, 2.45, 9.21], [-5.64, 9.78, 9.19], [4.24, 4.08, 11.5], [5.65, 1.63, 11.5], [7.06, 4.08, 11.5], [8.47, 1.63, 11.5], [9.83, 0.79, 13.78], [8.46, 3.25, 13.81], [7.03, 0.85, 13.8], [5.66, 3.27, 13.84], [7.09, 2.45, 16.3], [2.74, 9.76, 16.15], [9.89, 2.37, 16.1], [-0.08, 9.78, 15.93], [7.07, 5.7, 6.97], [5.65, 8.16, 6.96], [4.24, 5.71, 6.96], [2.82, 8.15, 6.87], [4.22, 7.34, 9.21], [5.65, 4.89, 9.22], [-4.23, 7.34, 9.21], [-2.82, 4.89, 9.19], [1.41, 8.97, 11.5], [2.82, 6.52, 11.5], [4.24, 8.97, 11.5], [5.65, 6.52, 11.5], [7.06, 5.72, 13.81], [5.66, 8.12, 13.77], [4.27, 5.69, 13.79], [2.81, 8.15, 13.81], [4.26, 7.32, 16.09], [5.7, 4.91, 16.19], [-4.2, 7.37, 16.18], [2.83, 4.92, 15.95], [2.63, 5.48, 31.63], [0.21, 5.95, 30.09], [1.02, 3.62, 27.74], [-1.4, 4.08, 26.22], [0.21, 5.94, 23.91], [0.98, 3.6, 22.33], [2.58, 5.39, 20.05], [0.21, 6.1, 18.41], [-0.6, 8.27, 31.63], [-3.01, 8.74, 30.09], [-2.2, 6.41, 27.74], [6.66, 6.87, 26.22], [-3.02, 8.74, 23.91], [-2.21, 6.42, 22.35], [-0.48, 8.39, 20.05], [-2.91, 8.51, 18.38], [-1.4, 4.08, 31.63], [7.47, 4.55, 30.09], [8.28, 2.22, 27.74], [5.86, 2.68, 26.22], [7.47, 4.55, 23.91], [8.28, 2.24, 22.34], [-1.48, 4.26, 20.07], [7.15, 4.39, 18.52], [1.82, 1.29, 31.63], [-0.59, 1.75, 30.09], [5.86, 9.21, 27.74], [3.44, 9.67, 26.22], [-0.6, 1.75, 23.91], [5.86, 9.2, 22.37], [1.84, 1.08, 20.06], [-0.48, 2.02, 18.52], [6.67, 6.88, 31.63], [4.25, 7.34, 30.09], [5.06, 5.01, 27.74], [2.63, 5.48, 26.22], [4.24, 7.34, 23.91], [5.05, 5.01, 22.34], [6.68, 6.82, 20.09], [4.21, 7.35, 18.65], [5.86, 2.69, 31.63], [3.44, 3.15, 30.09], [4.25, 0.82, 27.74], [1.82, 1.28, 26.22], [3.44, 3.15, 23.91], [4.22, 0.81, 22.37], [5.78, 2.59, 20.29], [3.41, 2.96, 18.55], [3.44, 9.67, 31.63], [6.67, 0.36, 30.09], [1.83, 7.81, 27.74], [-0.6, 8.27, 26.22], [6.66, 0.35, 23.91], [1.82, 7.82, 22.34], [3.63, 9.78, 20.14], [6.94, 0.52, 18.54]], "largest_force_eV_per_A": 0.01}, "notes_on_the_results": {"warnings": ["Sb has few states at its Fermi level, which its faces, strain or doping can therefore move, and it's calculated without spin–orbit coupling."]}, "run_times": ["structure search with the learned potential PET-MAD and D3 (136 atoms): 186 s on 16 vCPUs (AMD EPYC).", "r²SCAN+rVV10 relaxation of a slab in our DFT code, 3 runs (56 to 136 atoms): 55 to 459 s each on 16 vCPUs (AMD EPYC, Intel Xeon).", "r²SCAN+rVV10 single point of a slab in our DFT code (136 atoms): 910 s on 60 vCPUs (Intel Xeon).", "r²SCAN+rVV10 single point of a slab in our DFT code, 2 runs (56 to 80 atoms): 195 to 382 s each on 16 vCPUs (Intel Xeon)."]}